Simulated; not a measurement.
{"material": "amorphous Hf₀.₉Tm₀.₁O₁.₉₅ on 4H-SiC", "family": "amorphous insulators on GaN and silicon carbide", "design": {"channel": "4H-SiC", "host": "Hf", "guest": "Tm", "share": 0.1, "nitrogen": 0}, "what": "one cell of amorphous Hf₀.₉Tm₀.₁O₁.₉₅", "formula": "Hf32Tm4O70", "method": "Quenched from the melt with the learned potential PET-MAD, which also gave the vibrations, and relaxed with its cell in r²SCAN (our DFT code). The gap with vibrations is from one snapshot, so its difference from the gap at rest is noisy. A gap is at Γ. It passes over one filled level for every 20 anions, and up to as many empty ones that are spread over fewer than ten atoms. The optical permittivity is from r²SCAN in VASP.", "check_against_measurements": {"summary": "Barriers for holes were compared with 18 photoemission values from three groups, mostly of simple oxides on GaN. A change of insulator within one group's values was 0.63 eV off, against 1.03 eV for predicting no change, but among the metal oxides alone it was hardly better than predicting no change. Barriers for electrons failed the same check (1.6 eV off, no better than no change), and oxynitrides, the interface's own dipole and the other properties are unchecked.", "properties": {"barrier for holes": {"bar": "missed, with an error in a change of 0.63 eV, where 0.5 was allowed and predicting no change gives 1.03", "least_change_taken_as_resolved": "0.65 eV"}}, "failed": {"barrier for electrons": "an error in a change of 1.63 eV, against a bar of 0.50 and 1.60 for predicting no change"}}, "known_limit": "Against 12 measured cases on GaN and SiC, ten of this method's conduction edges were within about 0.8 eV, as often high as low. MgO's was about 3 eV too low, and that of an oxide of Al and Ti 1.5 eV too high. So a change in the barrier for electrons between insulators was no better than predicting none. Where our DFT code holds a lanthanide's 4f shell in the core, it uses pslibrary's PAW files with an added f projector. That projector was set by agreement with VASP, so a repeat in VASP isn't wholly independent.", "caveats": ["The learned potential treated Tm as Lu. DFT has Tm with its 4f shell in the core, so the edges leave out any 4f levels.", "By our own rule, a cell is partly crystallised if its cations' strongest Bragg peak is over half a perfect crystal's. Glassy ones have 0.15 to 0.4 of it, and some lie between.", "The hybrid's gaps of these glasses can miss those of real films by about 2 eV either way. Silica's is 9.9 eV against a measured 8.9 (Afanas'ev and Stesmans, 2000), and MgO's barriers on GaN are 2.3 eV for holes and 0.1 for electrons, against a measured 1.2 and 2.8 (Supardan and colleagues, 2019)."], "quench_ps": 13.8, "partly_crystallised": true, "density_g_cm3": 9.198, "optical_permittivity_zz": 4.126, "gap_ev": {"r2scan": 4.667, "hse06": 5.781, "dielectric_dependent_pbe0": 6.474, "dielectric_dependent_pbe0_with_vibrations": 6.125}, "cations": {"Hf": {"anions_around": 6.562, "median_bond_angstrom": 2.108}, "Tm": {"anions_around": 8.0, "median_bond_angstrom": 2.302}}, "largest_force_left_ev_angstrom": 0.054, "structure_from_learned_potential": {"lattice_angstrom": [[11.094, 0.0, 0.0], [0.0, 11.094, 0.0], [0.0, 0.0, 11.094]], "sites_fractional": [["O", 0.1833, 0.5724, 0.2708], ["O", 0.7218, 0.8712, 0.3342], ["O", 0.5805, 0.6438, 0.8776], ["O", 0.4428, 0.0375, 0.3024], ["O", 0.0306, 0.7717, 0.6017], ["O", 0.3117, 0.3131, 0.7502], ["Hf", 0.048, 0.0913, 0.964], ["Hf", 0.188, 0.4497, 0.6775], ["Hf", 0.2776, 0.9172, 0.8673], ["Hf", 0.9271, 0.2344, 0.2083], ["Hf", 0.2714, 0.3322, 0.9338], ["Hf", 0.0369, 0.6001, 0.1425], ["Hf", 0.3237, 0.9338, 0.4242], ["O", 0.8371, 0.6071, 0.5346], ["O", 0.2232, 0.9571, 0.2673], ["O", 0.0813, 0.7666, 0.1368], ["Hf", 0.0628, 0.9332, 0.1922], ["O", 0.475, 0.9261, 0.5169], ["O", 0.2904, 0.2364, 0.2452], ["Hf", 0.1896, 0.3873, 0.2482], ["O", 0.0677, 0.1295, 0.1499], ["O", 0.4677, 0.2548, 0.5794], ["Tm", 0.3266, 0.0699, 0.1426], ["Hf", 0.6191, 0.7325, 0.2711], ["O", 0.8308, 0.1722, 0.5607], ["O", 0.6336, 0.7648, 0.6571], ["O", 0.943, 0.6059, 0.2923], ["O", 0.932, 0.5733, 0.9959], ["O", 0.5424, 0.1211, 0.0963], ["Tm", 0.7937, 0.1636, 0.7555], ["Tm", 0.049, 0.7109, 0.4229], ["Hf", 0.8555, 0.4809, 0.3913], ["O", 0.8496, 0.9124, 0.5898], ["Hf", 0.3756, 0.2478, 0.4071], ["O", 0.8002, 0.3774, 0.2471], ["O", 0.1027, 0.2578, 0.9269], ["O", 0.0464, 0.4065, 0.1219], ["O", 0.2832, 0.1097, 0.4707], ["Hf", 0.4514, 0.5209, 0.0659], ["O", 0.7547, 0.1509, 0.1853], ["O", 0.9267, 0.3996, 0.542], ["O", 0.4516, 0.7504, 0.3237], ["O", 0.2333, 0.7633, 0.4315], ["Hf", 0.0312, 0.9282, 0.6995], ["O", 0.3923, 0.6836, 0.03], ["O", 0.1783, 0.9714, 0.0227], ["O", 0.2344, 0.9195, 0.6009], ["Hf", 0.6134, 0.0318, 0.2441], ["O", 0.1576, 0.803, 0.7934], ["O", 0.8892, 0.3416, 0.7719], ["Hf", 0.501, 0.3442, 0.7489], ["O", 0.5926, 0.8748, 0.1482], ["O", 0.6767, 0.3005, 0.6862], ["Hf", 0.8394, 0.9822, 0.4281], ["O", 0.8927, 0.237, 0.0191], ["O", 0.9769, 0.8798, 0.3474], ["O", 0.0501, 0.0761, 0.5931], ["O", 0.548, 0.2636, 0.3549], ["O", 0.5786, 0.3754, 0.116], ["O", 0.6123, 0.6297, 0.1072], ["Hf", 0.9628, 0.3922, 0.9333], ["O", 0.8897, 0.8239, 0.8002], ["O", 0.3983, 0.8024, 0.7568], ["O", 0.4594, 0.5181, 0.2641], ["O", 0.6377, 0.0742, 0.6677], ["O", 0.4317, 0.4359, 0.9038], ["Hf", 0.488, 0.6414, 0.7132], ["Hf", 0.8073, 0.9232, 0.9299], ["Hf", 0.5196, 0.0747, 0.9206], ["Hf", 0.234, 0.7333, 0.6357], ["O", 0.4053, 0.654, 0.5451], ["O", 0.4029, 0.037, 0.7725], ["Hf", 0.5381, 0.7851, 0.997], ["Tm", 0.2422, 0.131, 0.6561], ["O", 0.1147, 0.4586, 0.8378], ["Hf", 0.6953, 0.2529, 0.0377], ["O", 0.1462, 0.2935, 0.5903], ["Hf", 0.7846, 0.4455, 0.6555], ["O", 0.696, 0.5795, 0.3374], ["O", 0.7611, 0.4155, 0.9655], ["O", 0.155, 0.0402, 0.8073], ["Hf", 0.748, 0.5973, 0.9501], ["O", 0.4124, 0.9334, 0.9968], ["O", 0.5816, 0.4927, 0.6812], ["Hf", 0.6151, 0.4192, 0.2866], ["O", 0.343, 0.1758, 0.9727], ["O", 0.2874, 0.4305, 0.0901], ["O", 0.5717, 0.2474, 0.8833], ["O", 0.6071, 0.9107, 0.8684], ["O", 0.7179, 0.092, 0.9319], ["O", 0.6818, 0.077, 0.4093], ["O", 0.9383, 0.1224, 0.3561], ["Hf", 0.8161, 0.7411, 0.6554], ["O", 0.9287, 0.0424, 0.8255], ["O", 0.7057, 0.3887, 0.4719], ["O", 0.9293, 0.9651, 0.0547], ["Hf", 0.3432, 0.6129, 0.3817], ["Hf", 0.9967, 0.2292, 0.504], ["Hf", 0.5363, 0.9269, 0.677], ["O", 0.8013, 0.5888, 0.7717], ["O", 0.0302, 0.3343, 0.3414], ["O", 0.1523, 0.5801, 0.5559], ["O", 0.3141, 0.575, 0.7317], ["O", 0.2988, 0.4126, 0.407], ["O", 0.7517, 0.7713, 0.0022], ["Hf", 0.6446, 0.2142, 0.521]]}, "structure_after_r2scan": {"lattice_angstrom": [[10.894, 0.093, 0.073], [0.093, 11.124, -0.168], [0.073, -0.168, 11.188]], "sites_fractional": [["O", 0.1772, 0.5768, 0.2801], ["O", 0.7187, 0.8683, 0.3366], ["O", 0.5817, 0.6477, 0.873], ["O", 0.4392, 0.0492, 0.3066], ["O", 0.0322, 0.7729, 0.6025], ["O", 0.3083, 0.3093, 0.7581], ["Hf", 0.0496, 0.0905, 0.9665], ["Hf", 0.1903, 0.45, 0.6802], ["Hf", 0.2787, 0.9163, 0.8655], ["Hf", 0.9236, 0.2289, 0.211], ["Hf", 0.2683, 0.3338, 0.9398], ["Hf", 0.0369, 0.5997, 0.1386], ["Hf", 0.3215, 0.9286, 0.4212], ["O", 0.865, 0.6239, 0.5149], ["O", 0.2231, 0.9512, 0.2646], ["O", 0.0802, 0.7658, 0.1345], ["Hf", 0.059, 0.9313, 0.1932], ["O", 0.4705, 0.9313, 0.5201], ["O", 0.2828, 0.235, 0.2468], ["Hf", 0.1888, 0.3908, 0.2507], ["O", 0.0727, 0.1288, 0.1496], ["O", 0.4591, 0.2487, 0.581], ["Tm", 0.3212, 0.0685, 0.1421], ["Hf", 0.6135, 0.7312, 0.2724], ["O", 0.8312, 0.176, 0.5513], ["O", 0.6399, 0.7621, 0.651], ["O", 0.9357, 0.6012, 0.2825], ["O", 0.9306, 0.5716, 0.9945], ["O", 0.5407, 0.1179, 0.0967], ["Tm", 0.8019, 0.1502, 0.742], ["Tm", 0.0409, 0.7037, 0.4214], ["Hf", 0.8557, 0.481, 0.3925], ["O", 0.8511, 0.9185, 0.5931], ["Hf", 0.3697, 0.239, 0.4056], ["O", 0.7952, 0.3746, 0.2489], ["O", 0.1011, 0.256, 0.9274], ["O", 0.0517, 0.4092, 0.118], ["O", 0.2716, 0.1045, 0.4685], ["Hf", 0.4525, 0.5253, 0.0671], ["O", 0.7525, 0.1492, 0.184], ["O", 0.9283, 0.4003, 0.5446], ["O", 0.4436, 0.7631, 0.3307], ["O", 0.2288, 0.7632, 0.438], ["Hf", 0.0372, 0.9318, 0.6973], ["O", 0.3928, 0.6879, 0.0328], ["O", 0.1776, 0.9669, 0.0214], ["O", 0.2288, 0.9209, 0.6049], ["Hf", 0.6122, 0.0326, 0.2432], ["O", 0.1577, 0.8029, 0.7929], ["O", 0.8912, 0.3298, 0.7722], ["Hf", 0.4977, 0.3435, 0.7541], ["O", 0.5861, 0.8725, 0.1534], ["O", 0.6747, 0.2915, 0.6909], ["Hf", 0.8386, 0.9808, 0.4303], ["O", 0.8922, 0.2389, 0.0251], ["O", 0.9757, 0.8754, 0.3485], ["O", 0.0469, 0.088, 0.6053], ["O", 0.5459, 0.2679, 0.359], ["O", 0.5754, 0.3761, 0.1208], ["O", 0.6178, 0.6303, 0.1028], ["Hf", 0.9608, 0.3892, 0.9344], ["O", 0.8926, 0.8225, 0.7994], ["O", 0.4004, 0.8015, 0.7537], ["O", 0.4647, 0.5366, 0.2616], ["O", 0.6405, 0.0701, 0.6601], ["O", 0.4293, 0.4384, 0.9067], ["Hf", 0.4951, 0.6422, 0.7073], ["Hf", 0.8077, 0.924, 0.9289], ["Hf", 0.5189, 0.077, 0.921], ["Hf", 0.2341, 0.732, 0.6346], ["O", 0.4092, 0.6531, 0.5433], ["O", 0.4059, 0.0365, 0.7731], ["Hf", 0.5387, 0.7885, 0.9967], ["Tm", 0.2493, 0.1312, 0.6576], ["O", 0.1135, 0.4575, 0.8406], ["Hf", 0.6946, 0.2546, 0.0363], ["O", 0.1587, 0.2971, 0.5801], ["Hf", 0.7843, 0.4325, 0.6617], ["O", 0.6918, 0.5795, 0.3431], ["O", 0.7571, 0.4166, 0.9604], ["O", 0.1596, 0.0425, 0.8092], ["Hf", 0.7488, 0.5996, 0.9457], ["O", 0.4128, 0.9356, 0.9947], ["O", 0.5836, 0.4862, 0.6854], ["Hf", 0.611, 0.4202, 0.2904], ["O", 0.3378, 0.1769, 0.9773], ["O", 0.2904, 0.4344, 0.0974], ["O", 0.5653, 0.2493, 0.8879], ["O", 0.6105, 0.9115, 0.8673], ["O", 0.7192, 0.0964, 0.9251], ["O", 0.681, 0.0793, 0.4061], ["O", 0.9435, 0.1163, 0.3542], ["Hf", 0.8287, 0.7398, 0.6526], ["O", 0.932, 0.0374, 0.8304], ["O", 0.7055, 0.3915, 0.479], ["O", 0.9264, 0.9681, 0.0572], ["Hf", 0.3403, 0.6149, 0.3833], ["Hf", 0.0026, 0.2301, 0.5017], ["Hf", 0.54, 0.9253, 0.6743], ["O", 0.8067, 0.5863, 0.7623], ["O", 0.0247, 0.3368, 0.3397], ["O", 0.1548, 0.5772, 0.5591], ["O", 0.3211, 0.5696, 0.7283], ["O", 0.3084, 0.4146, 0.3984], ["O", 0.7513, 0.7738, 0.9989], ["Hf", 0.6409, 0.2161, 0.5197]]}, "run_times": ["r²SCAN and HSE06 on the channel's crystal in our DFT code (8 atoms): 8 s on 16 vCPUs (Intel Xeon).", "melt, quench and vibrations of the glass with PET-MAD, 6 runs (106 atoms): 1,986 to 2,251 s each on 4 vCPUs (AMD EPYC).", "r²SCAN relaxation of the glass in our DFT code, 6 runs (106 atoms): 213 to 810 s each on 16 vCPUs (AMD EPYC, Intel Xeon).", "levels of the glass in our DFT code, once with HSE06 and twice with dielectric-dependent PBE0, 6 runs (106 atoms): 457 to 835 s each on 16 vCPUs (AMD EPYC, Intel Xeon).", "melt and quench of the insulator on the channel with PET-MAD, 10 runs (286 atoms): 1,159 to 1,837 s each on 16 vCPUs (AMD EPYC).", "r²SCAN relaxation of the stack in our DFT code, 10 runs (382 atoms): 309 to 1,079 s each on 16 vCPUs (AMD EPYC, Intel Xeon)."]}